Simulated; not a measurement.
{"formula": "Ag2Zr(SeO3)2F2", "space_group": "Cmce", "property": "phonon spectrum", "method": {"name": "harmonic phonons by finite displacements in r²SCAN", "program": "Our DFT code for the forces and phonopy 4.13 for the interpolation, with our own scripts for the force constants and sums", "known_error": "In our tests of r²SCAN, 11 of 136 crystals with a measured structure had an imaginary mode, and in 7 crystals whose lowest mode was at 20i to 73i cm⁻¹, VASP's lay within 9 cm⁻¹ of it."}, "notes": ["The force constants are from frozen waves at 6 distinct wavevectors, on a superlattice that is at least 12 Å across.", "The LO–TO splitting is from Born charges and ε∞ found by perturbation theory in our DFT code with r²SCAN.", "The optical frequencies at Γ are without the shift of the longitudinal modes.", "The zone's boundary is listed only where a wave doubles the cell.", "The dispersion's lines are in the reciprocal axes of the conventional cell, and run from Γ up to the wave that doubles the primitive cell. A point with * is interpolated, which is least sure for the lowest branches, and can make a real mode imaginary. At ζ = 0 the longitudinal modes have their shift for that direction. Only the lowest and the highest modes are listed, and … stands for the rest.", "A negative frequency is an imaginary one.", "Wavevectors q are in the reciprocal axes of the conventional cell. After ≡ comes the shortest equivalent one.", "The remaining notes are on the crystal's structure and ground state.", "r²SCAN puts Cu's and Ag's filled d levels too high, so such a compound's gap is typically 0.8 to 1.5 eV too narrow, and can close."], "caution": "Some of these results are doubtful; see the notes after them.", "structure": {"cell": {"a": 7.404, "b": 31.432, "c": 6.29}, "sites": [["Ag", "8d", 0.2204, 0, 0], ["Ag", "8e", 0.25, 0.2328, 0.25], ["Zr", "8e", 0.25, 0.1193, 0.25], ["Se", "8f", 0, 0.0756, 0.6623], ["Se", "8f", 0, 0.182, 0.8721], ["O", "8f", 0, 0.0243, 0.7364], ["O", "8f", 0, 0.2353, 0.9161], ["O", "16g", 0.183, 0.0741, 0.491], ["O", "16g", 0.1823, 0.1685, 0.0259], ["F", "8f", 0, 0.0933, 0.1215], ["F", "8f", 0, 0.1453, 0.3869]], "relaxed_in": "r²SCAN", "starting_structure": "a measured one from the Crystallography Open Database"}, "values": {"has_imaginary_modes": true, "most_imaginary_frequency_cm-1": -16, "most_imaginary_at": "q = (1, 0, 0) ≡ (0, 1, 0)", "highest_frequency_cm-1": 843, "optical_frequencies_at_gamma_cm-1": [-10, 20, 26, 28, 35, 35, 40, 46, 47, 48, 52, 57, 61, 61, 62, 63, 63, 64, 67, 72, 78, 78, 78, 81, 85, 85, 88, 94, 96, 101, 103, 109, 111, 115, 117, 118, 126, 133, 133, 138, 138, 142, 143, 143, 147, 157, 160, 160, 162, 167, 169, 170, 178, 180, 185, 187, 189, 192, 196, 200, 201, 202, 211, 216, 216, 218, 220, 220, 222, 222, 225, 231, 237, 240, 243, 244, 245, 247, 250, 253, 261, 264, 266, 268, 277, 279, 284, 293, 293, 335, 335, 337, 337, 341, 350, 350, 355, 361, 361, 364, 368, 380, 381, 386, 387, 398, 400, 404, 407, 413, 418, 418, 423, 426, 438, 442, 443, 448, 450, 455, 456, 463, 471, 479, 480, 482, 487, 500, 513, 643, 644, 675, 675, 682, 682, 690, 690, 694, 708, 709, 745, 759, 768, 786, 787, 805, 808, 816, 818, 818, 821, 833, 838], "highest_longitudinal_frequency_at_gamma_cm-1": 839, "frequencies_at_zone_boundary_cm-1": {"q = (1, 0, 0) ≡ (0, 1, 0)": [-16, 9, 15, 19, 29, 32, 33, 34, 36, 38, 39, 39, 41, 55, 56, 59, 61, 62, 62, 63, 66, 67, 68, 79, 80, 82, 82, 82, 86, 88, 93, 93, 102, 104, 110, 110, 118, 118, 123, 129, 130, 133, 137, 138, 142, 142, 145, 148, 159, 160, 161, 161, 170, 170, 171, 178, 178, 187, 187, 189, 192, 195, 200, 201, 203, 213, 213, 216, 217, 219, 222, 222, 223, 224, 231, 236, 242, 244, 246, 246, 250, 252, 254, 256, 261, 270, 273, 274, 280, 284, 292, 293, 334, 335, 337, 337, 350, 350, 353, 358, 361, 361, 361, 372, 382, 382, 386, 387, 398, 400, 403, 407, 413, 418, 418, 422, 426, 442, 442, 448, 451, 451, 455, 456, 471, 479, 479, 482, 483, 488, 513, 516, 643, 644, 674, 676, 682, 682, 687, 694, 704, 711, 745, 753, 759, 774, 785, 788, 805, 807, 816, 818, 819, 820, 838, 839], "q = (1/2, 1/2, 0)": [23, 23, 34, 34, 38, 38, 38, 38, 47, 47, 49, 49, 52, 52, 54, 54, 61, 61, 62, 62, 73, 73, 74, 74, 78, 78, 85, 85, 96, 96, 101, 101, 103, 103, 109, 109, 114, 114, 117, 117, 132, 132, 133, 133, 148, 148, 153, 153, 157, 157, 167, 167, 179, 179, 185, 185, 188, 188, 189, 189, 195, 195, 197, 197, 204, 204, 210, 210, 214, 214, 220, 220, 246, 246, 248, 248, 251, 251, 253, 253, 258, 258, 260, 260, 265, 265, 270, 270, 280, 280, 284, 284, 315, 315, 316, 316, 336, 336, 336, 336, 376, 376, 384, 384, 386, 386, 396, 396, 405, 405, 407, 407, 418, 418, 424, 424, 432, 432, 445, 445, 457, 457, 458, 458, 463, 463, 466, 466, 491, 491, 498, 498, 662, 662, 666, 666, 689, 689, 694, 694, 720, 720, 728, 728, 780, 780, 783, 783, 812, 812, 813, 813, 826, 826, 827, 827], "q = (1, 0, 1/2) ≡ (0, 1, 1/2)": [32, 32, 34, 34, 36, 36, 37, 37, 48, 48, 49, 49, 57, 57, 58, 58, 59, 59, 66, 66, 68, 68, 70, 70, 82, 82, 92, 92, 92, 92, 106, 106, 111, 111, 114, 114, 115, 115, 125, 125, 131, 131, 137, 137, 145, 145, 150, 150, 152, 152, 156, 156, 162, 162, 170, 170, 172, 172, 185, 185, 195, 195, 205, 205, 209, 209, 213, 213, 217, 217, 220, 220, 227, 227, 236, 236, 241, 241, 247, 247, 251, 251, 256, 256, 260, 260, 277, 277, 279, 279, 300, 300, 325, 325, 335, 335, 349, 349, 357, 357, 362, 362, 364, 364, 378, 378, 399, 399, 404, 404, 414, 414, 417, 417, 420, 420, 435, 435, 439, 439, 458, 458, 462, 462, 465, 465, 471, 471, 479, 479, 505, 505, 654, 654, 667, 667, 688, 688, 696, 696, 706, 706, 715, 715, 757, 757, 778, 778, 812, 812, 816, 816, 825, 825, 843, 843], "q = (0, 0, 1/2)": [32, 32, 35, 35, 36, 36, 38, 38, 47, 47, 51, 51, 57, 57, 57, 57, 61, 61, 63, 63, 66, 66, 75, 75, 78, 78, 93, 93, 94, 94, 107, 107, 111, 111, 114, 114, 114, 114, 125, 125, 131, 131, 137, 137, 145, 145, 150, 150, 152, 152, 156, 156, 162, 162, 169, 169, 173, 173, 185, 185, 195, 195, 206, 206, 208, 208, 213, 213, 217, 217, 220, 220, 227, 227, 236, 236, 242, 242, 247, 247, 249, 249, 257, 257, 260, 260, 277, 277, 278, 278, 300, 300, 325, 325, 335, 335, 349, 349, 356, 356, 362, 362, 364, 364, 378, 378, 399, 399, 404, 404, 413, 413, 417, 417, 420, 420, 434, 434, 440, 440, 457, 457, 462, 462, 466, 466, 470, 470, 478, 478, 505, 505, 654, 654, 667, 667, 688, 688, 694, 694, 708, 708, 715, 715, 756, 756, 778, 778, 812, 812, 816, 816, 825, 825, 843, 843], "q = (1/2, 1/2, 1/2)": [33, 33, 36, 36, 41, 41, 44, 44, 51, 51, 54, 54, 57, 57, 58, 58, 62, 62, 66, 66, 72, 72, 80, 80, 87, 87, 89, 89, 101, 101, 103, 103, 110, 110, 110, 110, 118, 118, 123, 123, 133, 133, 135, 135, 148, 148, 149, 149, 157, 157, 158, 158, 174, 174, 177, 177, 184, 184, 184, 184, 195, 195, 197, 197, 206, 206, 207, 207, 218, 218, 218, 218, 243, 243, 244, 244, 250, 250, 252, 252, 257, 257, 262, 262, 264, 264, 266, 266, 291, 291, 293, 293, 314, 314, 315, 315, 340, 340, 342, 342, 369, 369, 370, 370, 394, 394, 394, 394, 409, 409, 409, 409, 417, 417, 417, 417, 437, 437, 437, 437, 454, 454, 457, 457, 472, 472, 475, 475, 493, 493, 494, 494, 655, 655, 658, 658, 694, 694, 696, 696, 701, 701, 711, 711, 761, 761, 772, 772, 819, 819, 821, 821, 831, 831, 831, 831]}, "dispersion_cm-1": {"(ζ, 0, 0)": {"ζ = 0": [-10, 0, 0, 0, 20, 26, 28, 35, 35, 40, 46, 47, 48, 52, 57, 61, 61, 62, "…", 818, 818, 821, 833, 838], "ζ = 1/2*": [23, 23, 34, 34, 38, 38, 38, 39, 46, 47, 48, 51, 51, 53, 54, "…", 813, 826, 826, 827, 827], "ζ = 1": [-16, 9, 15, 19, 29, 32, 33, 34, 36, 38, 39, 39, 41, 55, 56, "…", 818, 819, 820, 838, 839]}, "(0, ζ, 0)": {"ζ = 0": [-10, 0, 0, 0, 20, 26, 28, 35, 35, 40, 46, 47, 48, 52, 57, 61, 61, "…", 816, 818, 818, 821, 838, 839], "ζ = 1/2*": [-15, 7, 12, 18, 20, 27, 29, 35, 35, 39, 42, 44, 49, 53, 57, "…", 818, 819, 821, 838, 839], "ζ = 1": [-16, 9, 15, 19, 29, 32, 33, 34, 36, 38, 39, 39, 41, 55, 56, "…", 818, 819, 820, 838, 839]}, "(0, 0, ζ)": {"ζ = 0": [-10, 0, 0, 0, 20, 26, 29, 35, 37, 40, 46, 48, 48, 52, 57, 61, 61, 62, 63, "…", 818, 821, 826, 833, 838], "ζ = 1/4*": [22, 22, 26, 30, 32, 32, 33, 35, 42, 48, 51, 51, 53, 54, 55, "…", 818, 824, 826, 837, 840], "ζ = 1/2": [32, 32, 35, 35, 36, 36, 38, 38, 47, 47, 51, 51, 57, 57, 57, 57, 61, 61, 63, 63, 66, 66, 75, 75, 78, 78, 93, 93, 93, 93, "…", 778, 778, 812, 812, 816, 816, 825, 825, 843, 843]}}, "density_of_states": {"bin_width_cm-1": 50, "percent_of_modes": [7, 12, 10, 10, 10, 9, 5, 5, 8, 7, 1, 0, 0, 5, 2, 3, 5], "percent_imaginary": "<0.1"}, "mean_frequency_cm-1": null, "zero_point_energy_meV_per_atom": null, "vibrational_entropy_J_per_K_mol_atoms": null, "isochoric_heat_capacity_J_per_K_mol_atoms": null}, "ground_state": {"method": "r²SCAN", "program": "our DFT code", "energy_above_hull_meV_per_atom": 0, "magnetic_order": "none"}, "notes_on_the_results": {"notes": ["There are imaginary modes at 2 of the 6 wavevectors that were calculated. The lowest calculated mode is 16i cm⁻¹ at the zone-boundary point q = (1, 0, 0) ≡ (0, 1, 0). It has 46% of its kinetic energy on Ag, 23% on Se, 14% on O and 12% on Zr. Ag moves furthest. So the crystal would probably distort at 0 K, unless zero-point motion prevents it. Heat can make such a structure stable, which harmonic phonons can't show.", "The sums over the modes don't count as values, since they need every mode to be real. With every imaginary mode taken as a real one of the same size, the sums over the zone give a mean frequency of 309 cm⁻¹, a zero-point energy of 57.4 meV per atom, and at 298 K an entropy of 26.2 and a heat capacity of 20.0 J/(K·mol of atoms). The lowest gap in the spectrum runs from 300 to 314 cm⁻¹."]}, "run_times": {"this_property": ["Our DFT code, r²SCAN single point, 197 runs: from 53 s (52 atoms, 64 k-points) to 9.0 min (104 atoms, 32 k-points) on 16 vCPUs, summing to 11 h.", "Our DFT code, r²SCAN DFPT permittivity and Born charges with their ground state (52 atoms, 32 k-points, further k-points of its own for the field's response): 82 s on 16 vCPUs (AMD EPYC).", "phonopy, phonon spectrum and thermal properties from given force constants (52 atoms): 19 s on 4 vCPUs (Intel Xeon).", "phonopy, phonon density of states from given force constants (52 atoms): 5 s on 4 vCPUs (Intel Xeon).", "phonopy, phonon dispersion from given force constants (52 atoms): 2 s on 4 vCPUs (Intel Xeon).", "Together these used 182 vCPU-hours."]}}